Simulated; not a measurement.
{"what": "the F 1s, Zr 3d, Ti 2p and O 1s XPS lines at a defect", "defect": "interstitial F", "place": "2.1 Å from the electrode's outer plane at interface 2", "stack": "orthorhombic Hf₀.₅Zr₀.₅O₂ between TiN(111) electrodes with 5.6 more O per nm²", "series": ["XPS lines: Interstitial F, in a stack of orthorhombic Hf₀.₅Zr₀.₅O₂ between TiN(111) electrodes with 5.6 more O per nm², by its depth", "XPS lines: Interstitials at interface 2, in a stack of orthorhombic Hf₀.₅Zr₀.₅O₂ between TiN(111) electrodes with 5.6 more O per nm², by the element", "XPS lines: Interstitial F at the interface, for orthorhombic Hf₀.₅Zr₀.₅O₂ between electrodes, by the electrode"], "model": "The clean cell has 374 atoms and an area of 160 Å², with sides of 15.2 and 10.5 Å. It repeats the electrode and the oxide with no vacuum, so it's a shorted capacitor with two interfaces, whose outer planes of metal are 18.1 Å apart. The electrode is 7 atomic planes of rock-salt TiN(111), ending in Ti. It's strained by +1.6% and +1.3% in the plane, to fit the oxide, which has r²SCAN's lattice. The oxide has 9 O atoms beyond its formula for each interface. Its interior is polarised across the layers, from interface 2 towards interface 1, and its planes of Hf and Zr alternate. From interface 1 to 2, its planes of 12 cations have 20, 24, 25, 24, 24, 24 and 21 O atoms before, between and after them. The oxide's first layer at interface 1 is polarised the other way, which makes a head-to-head wall about 5 Å in, with an extra O atom. The learned potential PET-MAD annealed its faces from 2200 K, with springs that kept the electrode whole and the layers from mixing. r²SCAN took the lowest of 3 such stacks, tried 14 local disturbances on it (none of the last round lowered it by over 0.06 eV), and relaxed its atoms and period. It is one model, and a real interface has many structures. The Zr atoms at the head-to-head wall can trap electrons, which then count in the charge state of a defect beside them.", "method": "XPS binding energies by ΔSCF in VASP 6.6.1, with plane waves to 420 eV and PAW potentials, in the meta-GGA r²SCAN, the meta-GGA LAK and the GGA PBEsol, each self-consistent. A binding energy is the total energy with one core electron taken from one atom, less the ground state's, with the atoms held. The valence electrons relax about the hole. The hole is spherical and has no spin, and the other core electrons are frozen, so there are no multiplets, spin–orbit splittings, satellites or widths. The structures were relaxed beforehand in our DFT code's r²SCAN. The runs have the one k-point (¼, ¼, 0), 0.2 eV of Gaussian smearing and no spin. The electron goes to the Fermi level, so the cell stays neutral. The hole's periodic images are removed by this study's own model of a Gaussian charge between grounded plates, with the oxide's calculated optical permittivity. The metal's electrons screen the hole, partly on its own atom, whose gain is counted in the bands within about 1 eV of the Fermi level. Holes are made only in the metal and within about 5.5 Å of it, since in so small a cell a further one and its images can pull the oxide's conduction band down to the Fermi level. The defect has the lowest form that a search found near its site, from starts that were built by rule or proposed by learned potentials. It's named as it was built, and its bonds show what it became. Only a few of the added and near atoms have a hole. Most near ones were picked for a bond to an added atom or for the largest change of their potential in our DFT code, so they aren't typical. The Fermi level sets its charge. Its own images are removed by that model too, with the static permittivity and a charge that is fitted to the far atoms' levels. The PAW files are F, Hf_sv_GW, N, O, Ti_sv and Zr_sv. Where mixing didn't settle, a run went on by direct minimisation, and any error from FEXCP is that first try's.", "known_errors": "Against measurements, this study's HSE06 values (r²SCAN's at metals) were off on average by 0.32 eV (28.4%) in 55 shifts of atoms at interfaces or defects (with the right sign in 50 of the 51 of 0.3 eV or more), 0.33 eV (12.1%) in 16 shifts between layers (with the right sign in 16 of the 16 of 0.3 eV or more) and 0.42 eV (42% of a typical shift of 1 eV) in 38 lines counted from another element's or from a metal's Fermi level. Our marks are 25% with nine right signs in ten for each of the first two groups, and 0.5 eV for the third. By those, the first misses. Without GeO₂'s values, whose miss led us to change Ge's PAW file, the first group was 0.29 eV (26.6%) off, and the first misses. 49 more measured values have no calculated one. A measured peak's assignment to a bonding is itself often inferred, and some were measured on another shell, as Ga's and Ge's 3d. Of the shifts in the first two groups, O's 12 were 0.50 eV (32.1%) off. As a test of the frozen core, HSE06's shifts between gas molecules were set against all-electron ΔSCF in PySCF: F 1s was, on average over 9 shifts, 0.05 eV (3%) off, mostly too large; Zr 3d was, in one shift, 0.09 eV (4%) too large; Ti 2p was, in one shift, 0.29 eV (7%) too large; O 1s was, on average over 15 shifts, 0.02 eV (1%) off. The oxide's binding energies include this model's interface dipole, and are probably too high: against 18 measurements, such stacks' barriers for electrons in our DFT code's HSE06 were 0.8 eV off on average (25%) with oxidised interfaces and 1.3 eV (42%) with stoichiometric ones, mostly too low. In r²SCAN, in two stacks on Ru, a 4 × 4 mesh of k-points lowered the metal's line by 0.12 to 0.13 eV, which can be most of a metal atom's shift, and six of the oxide's by up to 0.06 eV (6% of a shift of 1 eV). In four stacks, twice the area moved eight of the oxide's lines by −0.07 to +0.12 eV. It raised most those whose hole draws part of an electron into the oxide, as happens where the barrier is low. ", "notes": ["The oxide's first layer at interface 1 is polarised the other way, which makes a head-to-head wall about 5 Å in, with an extra O atom. The Zr atoms at the head-to-head wall can trap electrons, which then count in the charge state of a defect beside them.", "No value is given where the hole and its periodic images pull an empty level of the oxide down to the Fermi level, and so draw electrons from the metal, which sudden photoemission need not do. That is so in r²SCAN, LAK and PBEsol for Zr199 in the clean stack, Zr193 in the clean stack, Zr194 in the clean stack, O186 in the clean stack and O174 in the clean stack.", "A hole within 3.5 Å of the metal can take much of an electron from it. Its value is then that of this well-screened state, which lies up to about 1 eV under the poorly screened one, may hold only part of the line's intensity, and doesn't count in a mean line. That is so in r²SCAN, LAK and PBEsol for Zr341 in the clean stack and Zr341 with the defect."], "conventions": "A shift is positive where the binding energy is higher, and counts from a layer's mean line in the clean stack: Zr 3d and O 1s from that of the orthorhombic Hf₀.₅Zr₀.₅O₂ and Ti 2p from that of the electrode. A mean line is that of the layer's regular inner atoms, with their mean initial state and the mean screening of up to three of them. In the oxide they are those 3 to 5.5 Å from the metal, which screens them more than it would a thick film, and so unevenly that this zero is uncertain by a few tenths of an eV. A shift's initial-state part is that of the core's Kohn–Sham level in the ground state, and its final-state part is the rest, which comes from how the hole is screened. Each binding energy is calculated as a difference from the same line in a gas, and put on an absolute scale by the measured F 1s at 694.23 eV in HF (as given in Huang, J. Chem. Theory Comput., 20, 7990, 2024), Ti 2p₃/₂ at 465.4 eV in TiCl₄ (as given in Kahk, Faraday Discuss., 236, 364, 2022) and O 1s at 539.9 eV in H₂O (as given in Huang, J. Chem. Theory Comput., 20, 7990, 2024). A shift uses no measured value. Bader charges are our DFT code's, in r²SCAN, without the hole. Atoms keep their numbers in the clean stack. A depth counts from the plane that divides two layers, which an interface's own atoms can lie on either side of. Added atoms follow the last. A change is an atom's binding energy with the defect, less its own in the clean stack. Places in Å count from the defect's centre, with z across the layers.", "mean_lines_of_the_clean_stack": [{"line": "Ti 2p", "layer": "electrode", "inner_atoms": 40, "of_which_a_hole_counts_in_the_mean": 1, "shift_eV": "the zero", "Ti 2p₃/₂ binding energy from the Fermi level, eV": {"r²SCAN": 455.15, "LAK": 455.02, "PBEsol": 455.59}, "standard_deviation_of_their_initial_state_shifts_in_PBEsol_eV": 0.03}, {"line": "Zr 3d", "layer": "orthorhombic Hf₀.₅Zr₀.₅O₂", "inner_atoms": 12, "of_which_a_hole_counts_in_the_mean": 0, "shift_eV": "the zero", "standard_deviation_of_their_initial_state_shifts_in_PBEsol_eV": 0.15}, {"line": "O 1s", "layer": "orthorhombic Hf₀.₅Zr₀.₅O₂", "inner_atoms": 49, "of_which_a_hole_counts_in_the_mean": 1, "shift_eV": "the zero", "O 1s binding energy from the Fermi level, eV": {"r²SCAN": 531.78, "LAK": 531.75, "PBEsol": 531.77}, "standard_deviation_of_their_initial_state_shifts_in_PBEsol_eV": 0.37, "part of the line that is screening by the other layers, in the continuum model, eV": -0.31}], "the_same_atoms_in_the_clean_stack": [{"atom": "Zr341", "place": "3.0 Å into the orthorhombic Hf₀.₅Zr₀.₅O₂ from the electrode's outer plane at interface 2", "bonds_angstrom": {"O331": 2.002, "O311": 2.083, "O346": 2.088, "O348": 2.125, "O330": 2.188, "O310": 2.209}, "bader_charge": 2.63, "Zr 3d binding energy from the Fermi level, less that of gaseous ZrF₄ from the vacuum, eV": {"r²SCAN": -9.04, "LAK": -8.97, "PBEsol": -8.99}, "its_gain_of_electrons_with_the_hole_in_r²SCAN": 0.86}, {"atom": "Ti19", "place": "in the electrode's outer plane at interface 2", "bonds_angstrom": {"N37": 2.065, "N40": 2.073, "N36": 2.078, "O371": 2.124, "O348": 2.192, "O345": 2.332}, "bader_charge": 1.81, "Ti 2p shift, eV": {"r²SCAN": -0.04, "LAK": -0.06, "PBEsol": -0.02}, "parts_of_PBEsol's_shift_eV": {"initial_state": 0.19, "final_state": -0.21}, "Ti 2p₃/₂ binding energy from the Fermi level, eV": {"r²SCAN": 455.11, "LAK": 454.96, "PBEsol": 455.58}}, {"atom": "O348", "place": "1.2 Å outside the electrode's outer plane at interface 2", "bonds_angstrom": {"Ti14": 2.092, "Zr341": 2.125, "Ti15": 2.131, "Ti19": 2.192}, "bader_charge": -1.39, "O 1s shift, eV": {"r²SCAN": -0.63, "LAK": -0.6, "PBEsol": -0.58}, "parts_of_PBEsol's_shift_eV": {"initial_state": -0.08, "final_state": -0.5}, "O 1s binding energy from the Fermi level, eV": {"r²SCAN": 531.15, "LAK": 531.15, "PBEsol": 531.2}}], "with_the_defect": [{"place": "2.1 Å into the orthorhombic Hf₀.₅Zr₀.₅O₂ from the electrode's outer plane at interface 2", "new_bonds_angstrom": {"Ti19–F375": 2.12, "Zr334–F375": 2.14, "Zr341–F375": 2.25}, "broken_bonds_angstrom": {"Ti19–O345": 2.7, "Ti19–O348": 2.97}, "atoms_with_a_hole": [{"atom": "F375", "which": "added", "place": "2.1 Å into the orthorhombic Hf₀.₅Zr₀.₅O₂ from the electrode's outer plane at interface 2", "bonds_angstrom": {"Ti19": 2.123, "Zr334": 2.142, "Zr341": 2.247}, "bond_angles_degrees": [98, 112, 117], "bader_charge": -0.79, "F 1s binding energy from the Fermi level, eV": {"r²SCAN": 685.95, "LAK": 686.07, "PBEsol": 685.79}, "its_gain_of_electrons_with_the_hole_in_r²SCAN": 0.0}, {"atom": "Zr341", "which": "bonded to the added F", "place": "3.0 Å into the orthorhombic Hf₀.₅Zr₀.₅O₂ from the electrode's outer plane at interface 2", "bonds_angstrom": {"O331": 2.046, "O346": 2.047, "O348": 2.083, "O311": 2.133, "O330": 2.181, "F375": 2.247, "O310": 2.264}, "bader_charge": 2.66, "Zr 3d binding energy from the Fermi level, less that of gaseous ZrF₄ from the vacuum, eV": {"r²SCAN": -9.1, "LAK": -9.0, "PBEsol": -9.07}, "its_gain_of_electrons_with_the_hole_in_r²SCAN": 0.76, "change_eV": {"r²SCAN": -0.06, "LAK": -0.02, "PBEsol": -0.08}, "parts_of_PBEsol's_change_eV": {"initial_state": -0.27, "final_state": 0.19}}, {"atom": "Ti19", "which": "bonded to the added F", "place": "in the electrode's outer plane at interface 2", "bonds_angstrom": {"N40": 2.0, "N36": 2.024, "N37": 2.091, "F375": 2.123, "O371": 2.188}, "bader_charge": 1.76, "Ti 2p shift, eV": {"r²SCAN": -0.16, "LAK": -0.17, "PBEsol": -0.15}, "parts_of_PBEsol's_shift_eV": {"initial_state": 0.05, "final_state": -0.2}, "Ti 2p₃/₂ binding energy from the Fermi level, eV": {"r²SCAN": 454.99, "LAK": 454.85, "PBEsol": 455.45}, "change_eV": {"r²SCAN": -0.12, "LAK": -0.11, "PBEsol": -0.13}, "parts_of_PBEsol's_change_eV": {"initial_state": -0.15, "final_state": 0.02}}, {"atom": "O348", "which": "2.3 Å from the defect's centre", "place": "1.4 Å outside the electrode's outer plane at interface 2", "bonds_angstrom": {"Ti14": 2.015, "Ti15": 2.023, "Zr341": 2.083, "Zr342": 2.798}, "bader_charge": -1.32, "O 1s shift, eV": {"r²SCAN": -1.35, "LAK": -1.36, "PBEsol": -1.24}, "parts_of_PBEsol's_shift_eV": {"initial_state": -0.67, "final_state": -0.57}, "O 1s binding energy from the Fermi level, eV": {"r²SCAN": 530.43, "LAK": 530.39, "PBEsol": 530.53}, "change_eV": {"r²SCAN": -0.72, "LAK": -0.75, "PBEsol": -0.66}, "parts_of_PBEsol's_change_eV": {"initial_state": -0.6, "final_state": -0.06}}], "near_atoms_angstrom": {"F375": [0.0, 0.0, 0.0], "Ti19": [0.53, -0.02, 2.06], "Zr334": [1.86, 0.72, -0.77], "Zr341": [-0.58, -1.97, -0.91], "O348": [-1.76, -1.33, 0.68], "O345": [0.61, 2.22, 0.57], "O371": [2.17, -0.74, 0.8], "O311": [0.83, -0.93, -2.12], "O330": [-1.73, -0.41, -1.92], "O309": [0.46, 1.66, -2.12], "O346": [0.53, -2.9, 0.53], "O368": [-2.71, 1.46, 0.88], "Zr342": [-3.15, 0.53, -0.87], "N37": [-1.1, 0.79, 3.09], "Ti15": [-2.67, -0.18, 2.08], "Hf307": [-0.49, 0.34, -3.41], "Ti16": [-1.15, 2.56, 2.04]}, "PBEsol's initial-state changes of the near atoms' lines, with no hole, eV": {"Ti19 2p": -0.15, "Zr334 3d": 0.01, "Zr341 3d": -0.27, "O348 1s": -0.6, "O345 1s": -0.49, "O371 1s": -0.25, "O311 1s": -0.28, "O330 1s": -0.07, "O309 1s": -0.13, "O346 1s": -0.16, "O368 1s": -0.09, "Zr342 3d": 0.0, "N37 1s": 0.02, "Ti15 2p": 0.03, "Hf307 4f": -0.12, "Ti16 2p": 0.03}}], "agreement_of_the_functionals_on_the_changes": {"margin": 0.1, "all methods": {"on_each_atom's_sign": {"agree": 2, "disagree": 0, "too_close_to_tell": 1}, "on_each_pair's_order": {"agree": 2, "disagree": 0, "too_close_to_tell": 1}}, "LAK against r²SCAN": {"on_each_atom's_sign": {"agree": 2, "disagree": 0, "too_close_to_tell": 1}, "on_each_pair's_order": {"agree": 2, "disagree": 0, "too_close_to_tell": 1}, "mean_difference": 0.00667, "mean_absolute_difference_as_percent_of_the_mean_size": 8.9, "mean_absolute_difference_in_changes_between_atoms_as_percent_of_their_mean_size": 10.6}, "PBEsol against r²SCAN": {"on_each_atom's_sign": {"agree": 2, "disagree": 0, "too_close_to_tell": 1}, "on_each_pair's_order": {"agree": 2, "disagree": 0, "too_close_to_tell": 1}, "mean_difference": 0.01, "mean_absolute_difference_as_percent_of_the_mean_size": 10.0, "mean_absolute_difference_in_changes_between_atoms_as_percent_of_their_mean_size": 12.1}}, "median minutes for one hole on 32 CPUs, with each functional starting from the last one's orbitals": {"PBEsol": 25.9, "r²SCAN": 20.1, "LAK": 21.2}, "run_times": ["single points of the ground state in VASP, in PBEsol, then r²SCAN, then LAK, 2 runs (374 to 375 atoms): 4,515 to 4,543 s each on 32 vCPUs (AMD EPYC).", "single points with a core hole in VASP, in PBEsol, then r²SCAN, then LAK, 14 runs (374 to 375 atoms): 2,725 to 10,112 s each on 32 vCPUs (AMD EPYC, Intel Xeon)."]}